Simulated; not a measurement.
{"formula": "MgB2C2", "space_group": "Cmce", "property": "orbital make-up of the electronic states", "method": {"name": "r²SCAN, with Löwdin's projections of the states", "program": "our DFT code", "known_error": "In our tests on 61 crystals, our DFT code and VASP agreed within 0.05 eV on a centre and 1 point on a share nine times in ten, but another choice of orbitals often changes a share by 10 to 60% of itself, and typically moves a centre by 0.1 eV, or by 0.3 for an early metal's d and 0.7 for a metal's p."}, "notes": ["Our DFT code projects the states on free atoms' orbitals, made orthogonal by Löwdin's method, and our own script averages over energy, so counts and shares are approximate.", "A shell's centre is the mean energy of the middle 80% of its filled states, over all its element's atoms, and its marks are the means around their 10% and 90% points. Its count includes its share of the bonds, so a formally empty shell has one too.", "Energies are from the valence-band top, and states are counted down to −17 eV. A shell may have gaps between its marks, so its centre is a mean and needn't be a level. Weight in a distant band can pull a mark far out, and the centre too.", "The shares of the highest filled and the lowest empty state are means over any states that are degenerate with them. Those within 0.3 eV can differ, since a flatter band nearby can outweigh that state.", "The rest of the states lies in shells that aren't named, such as most elements' outer s, or in no orbital, as between the atoms. Most metals' empty p shells aren't projected on, so their neighbours' counts and shares take in part of that weight.", "The remaining notes are on the crystal's structure and ground state.", "The gap in r²SCAN is typically 20 to 30% too narrow, by our tests."], "structure": {"cell": {"a": 10.881, "b": 9.429, "c": 7.413}, "sites": [["Mg", "8d", 0.1523, 0, 0], ["Mg", "8f", 0, 0.221, 0.4893], ["B", "8e", 0.25, 0.0941, 0.25], ["B", "8f", 0, 0.0883, 0.2242], ["B", "16g", 0.1278, 0.1592, 0.7448], ["C", "8e", 0.25, 0.4267, 0.25], ["C", "8f", 0, 0.0795, 0.7696], ["C", "16g", 0.1245, 0.1746, 0.2238]], "relaxed_in": "r²SCAN", "starting_structure": "a calculated one from the Materials Project"}, "values": {"filled_shells": {"B 2p": {"electrons_per_atom": 2.4, "centre_eV": null, "lower_mark_eV": null, "upper_mark_eV": -1.6}, "C 2p": {"electrons_per_atom": 3.6, "centre_eV": -3.94, "lower_mark_eV": -8.2, "upper_mark_eV": -1.0}}, "shares_within_0.3_eV_of_the_valence_band_top_percent": {"C 2p": 75, "B 2p": 23, "the rest": 2}, "shares_within_0.3_eV_of_the_conduction_band_bottom_percent": {"B 2p": 78, "C 2p": 7, "the rest": 14}, "shares_of_the_highest_filled_state_percent": {"C 2p": 69, "B 2p": 31, "the rest": 1}, "shares_of_the_lowest_empty_state_percent": {"B 2p": 78, "C 2p": 6, "the rest": 17}}, "ground_state": {"method": "r²SCAN", "program": "our DFT code", "energy_above_hull_meV_per_atom": 0, "magnetic_order": "none"}, "notes_on_the_results": {"notes": ["Part of B 2p lies far down, among the s bands, which pull its lower mark down to −12.6 eV, and can pull its centre too, which comes out at −5.56 eV, so neither is given as a value."]}, "run_times": {"this_property": ["Our DFT code, r²SCAN single point with density of states (40 atoms, 4×4×4 k-mesh, 8×8×8 k-mesh for the density of states): 33 s on 16 vCPUs (AMD EPYC)."]}}